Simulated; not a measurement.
{"formula": "Zr3O", "space_group": "R-3c", "property": "Bader charges", "method": {"name": "r²SCAN, with Bader's analysis of the density", "program": "our DFT code", "known_error": "In our tests on over 100 crystals, our DFT code's and VASP's mean charges of an element differed by 0.01 e in the median, and by about 0.3 e at most, in perchlorates, where our DFT code's match a calculation with all the electrons."}, "notes": ["A Bader charge is not an oxidation state: in a salt it's usually smaller, and in an alloy it also counts how the atoms share the space.", "Our own script averages the atoms' charges, and gives any maximum of the density on a bond between two like atoms of a non-metal or metalloid to those atoms.", "Electrons between the atoms, as in an electride, count as an atom's unless the density has a maximum there."], "values": {"mean_charges_e": {"Zr": 0.5, "O": -1.5}, "mean_basin_volumes_Å3": {"Zr": 20.6, "O": 10.2}}, "structure": {"cell": {"a": 5.656, "c": 15.581}, "sites": [["Zr", "18e", 0.3419, 0, 0.25], ["O", "6b", 0, 0, 0]], "relaxed_in": "r²SCAN", "starting_structure": "a measured one from the Crystallography Open Database"}, "ground_state": {"method": "r²SCAN", "program": "our DFT code", "energy_above_hull_meV_per_atom": 0, "magnetic_order": "none"}, "run_times": {"this_property": ["Our DFT code, r²SCAN single point with Bader charges (8 atoms, 9×9×9 k-mesh): 28 s on 4 vCPUs (AMD EPYC)."]}}